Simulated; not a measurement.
{"material": "amorphous SiO₂/largely crystalline HfO₂ with an oxide layer of 50% Ga and 50% Mo", "family": "dipole layers between amorphous silica and largely crystalline hafnia", "design": {"dopant": "Ga", "codopant": "Mo", "share": 50}, "added_cations_1e14_per_cm2": {"Ga": 3.63, "Mo": 3.63}, "method": "Learned potentials made this structure. NEP89 quenched the two films, and PET-MAD relaxed them, and then, with every mass set to 25 u, melted the middle of the stack at 5000 K, held it at 3200 K for 4.5 ps, cooled it to 1400 K in 9 ps and then to 100 K, and relaxed it. r²SCAN at 500 eV (PAW, Γ point, dipole correction) then relaxed it for up to 12 steps, towards 0.12 eV/Å. Atoms tagged 0 stayed where the potentials put them, and those tagged 2 moved as one body. The undoped stacks' and crystalline oxides' values were calculated beforehand in the DFT code, with the same PAW files. A threshold shift is the vacuum step of a blank, which is the same stack with a layer of HfO₂, less this stack's.", "check_against_measurements": "This method missed its check: for six elements, differences between mean shifts were 0.32 V off, where 0.25 was allowed and predicting no change gives 0.44. That supports a large change's direction, and not its size. The other quantities are unchecked. No measured shift was compared for Ga. No measured shift was compared for Mo.", "limits": "There is no silicon channel, gate metal or fixed charge, and the layer was put at the interface by hand. The potentials have no explicit long-range electrostatics. PET-MAD's energies favour large dipoles more than r²SCAN's do, so it probably exaggerates differences between layers. The slab's free faces can set its gap. The melt's height is fixed by an assumed volume for each oxide, which the added thickness mostly repeats.", "note": "This is one small glass. Its step scatters from glass to glass by 0.6 to 1.2 V, depending on the layer, so only the mean of many is a prediction. A state's shares are as the DFT code divides it among the atoms, and another division would give other shares.", "zero_of_the_shifts": "The blank only adds HfO₂ to HfO₂, which should shift nothing, yet its vacuum step lies 0.26 ± 0.05 V from that of the stack with no layer, for an unknown cause. So the zero of these shifts is unsure by about that much, and those from the blank were mostly more negative than the measured ones.", "threshold_shift_of_all_cells_V": {"mean": -0.004, "standard_error": 0.075, "cells": 128, "mean_from_the_stack_with_no_layer": 0.261}, "r2SCAN": {"vacuum_step_hafnia_less_silica_eV": -0.715, "slab_gap_eV": 2.48, "highest_filled_state_shares": {"O": 0.93, "Si": 0.0, "Hf": 0.07, "Ga": 0.0, "Mo": 0.0}, "lowest_empty_state_shares": {"O": 0.37, "Si": 0.01, "Hf": 0.04, "Ga": 0.01, "Mo": 0.58}, "threshold_shift_V": -0.561, "largest_force_left_eV_per_angstrom": 0.119, "dopants": {"Ga": {"effective_coordination_number": 3.86, "oxygen_bond_angstrom": 1.849, "share_of_its_oxygens_on_Si": 0.47, "share_of_its_oxygens_on_Hf": 0.47}, "Mo": {"effective_coordination_number": 3.96, "oxygen_bond_angstrom": 1.781, "share_of_its_oxygens_on_Si": 0.22, "share_of_its_oxygens_on_Hf": 0.44}}, "Si_O_Si_bridges": 42, "oxygens_on_one_Si": 12, "O_O_bonds": 0}, "structure_from_the_learned_potentials": {"cell_angstrom": [10.5, 10.5, 30.0], "elements": "O O O O O O Si O Si Si Si O O O O O Si Si Si O O O O O O Si Si Si O O O Si O O O O Si O O O O Si O O O O Si Si O O Si Si O O Si O O O O O Si Si Si Si O O O Si O O O Si O O Hf O O Hf Hf Hf O O O Hf O O O O Hf O O O Hf O O Hf O O O O Hf O Hf O O Hf O O O O O O Hf Hf Hf O Hf Hf O O O Hf Hf O Hf O O O Hf O Hf O O O O O O O O Hf Hf O O Hf O O O O O Ga O O Ga O O Ga Mo Mo O Mo Mo O O O Ga O O O O O", "tags": "01000110010010111010110110011101111010000110111101110000110000011010101022221112112112212212212122211122122221112211111112221112121121212122221111111111111111111111111111", "positions_angstrom": [[2.609, 7.785, 8.376], [8.326, 7.219, 12.648], [5.663, 5.964, 8.592], [4.306, 8.141, 6.427], [8.296, 1.01, 6.264], [0.073, 5.701, 17.184], [9.974, 0.278, 12.619], [8.242, 5.737, 7.587], [5.286, 4.387, 8.526], [0.466, 4.475, 13.464], [10.488, 8.053, 6.541], [6.395, 3.799, 7.517], [3.624, 2.212, 11.611], [2.153, 3.563, 5.807], [5.143, 3.693, 10.005], [1.23, 9.877, 9.54], [3.771, 2.756, 10.114], [8.825, 5.439, 6.101], [1.254, 8.283, 9.175], [3.838, 4.085, 7.864], [3.964, 1.535, 9.077], [2.674, 5.985, 11.529], [0.274, 1.742, 6.097], [8.942, 1.298, 13.38], [6.489, 8.632, 11.702], [6.728, 1.001, 6.594], [0.624, 3.317, 6.341], [3.184, 3.059, 12.932], [7.698, 6.993, 9.914], [9.632, 0.187, 11.0], [6.477, 1.127, 8.222], [5.261, 0.564, 9.117], [1.695, 3.654, 12.781], [5.616, 0.312, 10.666], [4.269, 9.934, 12.814], [6.797, 8.0, 7.611], [0.96, 3.553, 9.467], [1.538, 8.068, 6.023], [9.853, 0.628, 8.292], [2.889, 5.972, 6.352], [6.051, 10.086, 6.17], [1.04, 6.006, 11.199], [0.566, 2.078, 9.986], [4.785, 4.361, 5.447], [5.423, 8.519, 16.49], [2.512, 3.68, 9.83], [5.163, 9.526, 11.533], [0.073, 0.546, 9.733], [9.567, 6.902, 5.803], [0.402, 5.902, 12.679], [8.73, 8.216, 13.886], [7.193, 7.174, 11.478], [9.976, 4.324, 5.772], [4.895, 9.647, 8.492], [7.15, 6.618, 8.404], [6.222, 2.207, 5.61], [4.104, 8.422, 10.854], [0.921, 7.476, 10.537], [7.487, 4.775, 5.338], [0.604, 3.731, 7.896], [3.409, 4.463, 6.33], [5.507, 8.925, 7.173], [6.265, 3.812, 5.896], [8.377, 2.796, 13.725], [0.382, 4.856, 10.257], [0.049, 7.833, 8.193], [9.555, 3.79, 13.21], [2.859, 7.511, 6.792], [9.323, 7.437, 15.15], [9.984, 9.557, 6.192], [9.734, 9.327, 13.296], [9.77, 0.587, 6.685], [8.932, 3.547, 22.648], [1.939, 8.798, 22.655], [7.182, 10.212, 23.133], [3.682, 1.152, 24.662], [0.298, 9.947, 20.94], [3.786, 0.476, 19.298], [0.367, 0.584, 19.325], [5.434, 2.299, 24.236], [7.419, 9.045, 14.488], [8.952, 10.348, 19.217], [3.688, 8.843, 24.613], [4.003, 1.897, 15.917], [7.588, 5.755, 17.09], [1.936, 6.076, 22.845], [7.185, 6.403, 24.657], [3.882, 7.421, 20.729], [7.184, 4.962, 23.132], [1.935, 3.548, 22.651], [8.894, 4.914, 19.209], [5.437, 3.545, 22.649], [3.684, 10.211, 23.136], [1.413, 4.32, 18.71], [8.934, 8.796, 22.651], [5.552, 3.566, 20.464], [0.186, 6.403, 24.659], [5.433, 0.825, 22.848], [7.185, 1.153, 24.658], [7.184, 2.15, 20.82], [8.752, 3.414, 20.51], [10.389, 2.262, 20.294], [8.933, 2.3, 24.233], [3.686, 3.594, 24.607], [7.14, 4.761, 21.065], [1.936, 7.547, 24.237], [1.935, 0.826, 22.847], [0.184, 1.154, 24.66], [3.686, 6.401, 24.658], [10.378, 2.787, 17.021], [0.045, 7.463, 20.82], [3.654, 4.219, 20.875], [0.184, 10.213, 23.136], [3.685, 4.962, 23.131], [0.196, 6.073, 19.299], [8.07, 3.111, 15.29], [1.8, 3.47, 20.509], [5.47, 8.501, 20.616], [7.928, 2.467, 18.447], [0.369, 0.061, 17.237], [3.683, 9.976, 21.033], [5.435, 7.548, 24.233], [1.934, 2.299, 24.235], [0.184, 8.844, 24.611], [7.078, 0.743, 19.286], [5.469, 3.025, 16.41], [5.48, 9.815, 19.086], [8.934, 0.823, 22.845], [2.062, 8.282, 20.538], [5.433, 8.797, 22.648], [7.21, 3.665, 17.021], [7.206, 9.873, 21.003], [5.435, 6.074, 22.843], [2.575, 3.227, 16.543], [7.182, 8.845, 24.608], [2.06, 9.682, 18.935], [7.184, 3.596, 24.609], [5.153, 1.915, 19.331], [0.182, 3.595, 24.606], [0.184, 4.963, 23.133], [8.935, 7.548, 24.236], [8.935, 6.075, 22.845], [9.333, 7.57, 18.526], [8.937, 8.645, 20.382], [6.014, 4.563, 18.762], [4.376, 7.133, 13.557], [6.19, 5.942, 11.739], [1.032, 0.689, 12.711], [1.69, 8.09, 16.656], [5.913, 4.382, 12.503], [2.213, 1.716, 19.631], [0.242, 4.738, 21.013], [9.103, 6.788, 16.797], [7.167, 0.092, 17.162], [7.13, 7.426, 20.04], [7.296, 5.871, 19.058], [0.978, 4.042, 16.839], [6.361, 9.755, 15.828], [5.299, 0.49, 15.123], [1.892, 9.743, 16.826], [3.32, 7.553, 12.318], [4.301, 4.168, 13.242], [2.295, 10.28, 15.174], [3.204, 1.882, 14.048], [2.58, 0.018, 13.353], [2.054, 8.523, 13.014], [7.065, 3.087, 12.815], [1.914, 6.947, 19.147], [0.796, 4.573, 15.034], [3.5, 0.45, 17.27]]}, "structure_after_r2SCAN": {"cell_angstrom": [10.5, 10.5, 30.0], "elements": "O O O O O O Si O Si Si Si O O O O O Si Si Si O O O O O O Si Si Si O O O Si O O O O Si O O O O Si O O O O Si Si O O Si Si O O Si O O O O O Si Si Si Si O O O Si O O O Si O O Hf O O Hf Hf Hf O O O Hf O O O O Hf O O O Hf O O Hf O O O O Hf O Hf O O Hf O O O O O O Hf Hf Hf O Hf Hf O O O Hf Hf O Hf O O O Hf O Hf O O O O O O O O Hf Hf O O Hf O O O O O Ga O O Ga O O Ga Mo Mo O Mo Mo O O O Ga O O O O O", "tags": "01000110010010111010110110011101111010000110111101110000110000011010101022221112112112212212212122211122122221112211111112221112121121212122221111111111111111111111111111", "positions_angstrom": [[2.609, 7.785, 8.376], [8.536, 7.019, 12.583], [5.663, 5.964, 8.592], [4.306, 8.141, 6.427], [8.296, 1.01, 6.264], [0.285, 5.304, 17.181], [10.086, 0.077, 12.628], [8.242, 5.737, 7.587], [5.286, 4.387, 8.526], [0.724, 4.31, 13.492], [10.488, 8.053, 6.541], [6.395, 3.799, 7.517], [3.802, 2.123, 11.597], [2.153, 3.563, 5.807], [5.168, 3.678, 9.987], [1.254, 9.844, 9.515], [3.826, 2.712, 10.12], [8.825, 5.439, 6.101], [1.258, 8.246, 9.185], [3.838, 4.085, 7.864], [4.015, 1.485, 9.101], [2.779, 5.906, 11.44], [0.274, 1.742, 6.097], [9.06, 1.104, 13.367], [6.678, 8.545, 11.781], [6.728, 1.001, 6.594], [0.624, 3.317, 6.341], [3.403, 2.898, 12.965], [7.742, 6.958, 9.896], [9.708, 0.038, 11.013], [6.477, 1.127, 8.222], [5.311, 0.525, 9.146], [1.926, 3.502, 12.755], [5.75, 0.192, 10.655], [4.36, 9.761, 12.75], [6.797, 8.0, 7.611], [0.971, 3.493, 9.466], [1.538, 8.068, 6.023], [9.853, 0.628, 8.292], [2.889, 5.972, 6.352], [6.051, 10.086, 6.17], [1.132, 5.93, 11.203], [0.536, 2.034, 9.999], [4.785, 4.361, 5.447], [5.489, 8.12, 16.428], [2.527, 3.564, 9.828], [5.329, 9.389, 11.52], [0.084, 0.494, 9.73], [9.567, 6.902, 5.803], [0.592, 5.746, 12.714], [8.952, 7.922, 13.89], [7.334, 7.072, 11.488], [9.976, 4.324, 5.772], [4.895, 9.647, 8.492], [7.15, 6.618, 8.404], [6.222, 2.207, 5.61], [4.35, 8.233, 10.813], [0.967, 7.404, 10.54], [7.487, 4.775, 5.338], [0.604, 3.731, 7.896], [3.409, 4.463, 6.33], [5.507, 8.925, 7.173], [6.265, 3.812, 5.896], [8.582, 2.621, 13.735], [0.431, 4.802, 10.268], [0.049, 7.833, 8.193], [9.82, 3.587, 13.319], [2.859, 7.511, 6.792], [9.551, 7.077, 15.119], [9.984, 9.557, 6.192], [9.874, 9.124, 13.329], [9.77, 0.587, 6.685], [9.173, 2.954, 22.647], [2.18, 8.205, 22.654], [7.423, 9.618, 23.132], [3.923, 0.559, 24.661], [0.553, 9.384, 20.935], [4.034, -0.058, 19.3], [0.614, 0.062, 19.353], [5.675, 1.706, 24.235], [7.6, 8.63, 14.524], [9.19, 9.838, 19.236], [3.928, 8.25, 24.612], [4.204, 1.477, 15.906], [7.803, 5.349, 17.093], [2.176, 5.483, 22.844], [7.426, 5.809, 24.656], [4.109, 6.868, 20.701], [7.425, 4.368, 23.131], [2.176, 2.955, 22.65], [9.113, 4.406, 19.174], [5.678, 2.952, 22.648], [3.924, 9.618, 23.136], [1.601, 3.807, 18.689], [9.175, 8.203, 22.65], [5.79, 3.04, 20.467], [0.426, 5.809, 24.659], [5.673, 0.231, 22.847], [7.425, 0.56, 24.657], [7.443, 1.615, 20.818], [8.994, 2.894, 20.489], [10.633, 1.742, 20.271], [9.174, 1.706, 24.232], [3.926, 3.001, 24.606], [7.391, 4.208, 21.066], [2.177, 6.954, 24.236], [2.175, 0.233, 22.846], [0.424, 0.561, 24.659], [3.927, 5.807, 24.657], [10.552, 2.468, 16.788], [0.276, 6.915, 20.83], [3.893, 3.688, 20.883], [0.425, 9.62, 23.135], [3.925, 4.368, 23.13], [0.411, 5.569, 19.298], [8.232, 2.843, 15.294], [2.035, 2.956, 20.49], [5.69, 7.957, 20.614], [8.158, 1.961, 18.441], [0.621, -0.304, 17.258], [3.912, 9.408, 21.021], [5.676, 6.955, 24.232], [2.175, 1.706, 24.234], [0.424, 8.251, 24.61], [7.318, 0.221, 19.297], [5.696, 2.516, 16.475], [5.722, 9.286, 19.094], [9.175, 0.23, 22.844], [2.295, 7.753, 20.52], [5.673, 8.203, 22.648], [7.424, 3.223, 17.073], [7.44, 9.323, 21.007], [5.676, 5.48, 22.842], [2.788, 2.784, 16.542], [7.422, 8.252, 24.607], [2.306, 9.176, 18.886], [7.425, 3.002, 24.608], [5.386, 1.386, 19.368], [0.422, 3.002, 24.606], [0.425, 4.37, 23.132], [9.176, 6.955, 24.235], [9.176, 5.482, 22.845], [9.55, 7.108, 18.541], [9.174, 8.123, 20.39], [6.252, 4.069, 18.774], [4.495, 6.982, 13.516], [6.331, 5.838, 11.755], [1.138, 0.51, 12.714], [1.911, 7.751, 16.501], [6.107, 4.282, 12.547], [2.471, 1.181, 19.687], [0.461, 4.193, 21.005], [9.32, 6.385, 16.775], [7.328, -0.382, 17.16], [7.363, 6.894, 20.068], [7.533, 5.389, 19.04], [1.218, 3.673, 16.787], [6.495, 9.331, 15.815], [5.491, 0.086, 15.062], [2.133, 9.383, 16.797], [3.469, 7.433, 12.268], [4.516, 4.002, 13.302], [2.504, 10.094, 15.177], [3.419, 1.666, 14.021], [2.692, -0.148, 13.348], [2.183, 8.389, 12.949], [7.314, 3.032, 12.803], [2.12, 6.458, 19.095], [1.191, 4.394, 15.03], [3.764, 0.005, 17.272]]}, "run_times": ["melt and quench of 2 cells with the learned potential PET-MAD, 64 runs (170 atoms): 2,516 to 6,238 s each on 4 vCPUs (AMD EPYC, Intel Xeon).", "r²SCAN relaxation, 128 runs (170 atoms): 104 to 777 s each on 16 vCPUs (AMD EPYC, Intel Xeon).", "HSE06 single point, 4 runs (170 atoms): 717 to 987 s each on 16 vCPUs (AMD EPYC, Intel Xeon)."]}